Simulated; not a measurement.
{"formula": "ZnTa2O6", "space_group": "Imm2", "property": "dielectric response", "method": {"name": "r²SCAN perturbation theory, at 0 K", "program": "dft", "known_error": "In our tests against measurements, in r²SCAN, electronic permittivities over 5, in transition metals' compounds, were typically 16% too high (12 crystals), and static ones over 40 were from 6 to 130% too high, the largest worst (8, mostly measured at room temperature)."}, "notes": ["The indices and the reflectance, at normal incidence, hold well below the gap and above the vibrations, and the polarisability is by Clausius and Mossotti's relation. A single permittivity is a mean over directions, and the single index and the reflectance follow from the mean electronic permittivity. The principal indices are listed lowest first, and the birefringence is their spread.", "Tensors have x along a and y in the plane of a and b, and a Born tensor is that of the atom at its site's listed position, with a row for each direction of the field. An element's sites are numbered in the structure's order.", "The listed frequencies are harmonic, at Γ and transverse, with each degenerate set given once. Stability away from Γ wasn't calculated.", "The static permittivity is for a cell that keeps its shape, so it leaves out any part from a piezoelectric strain.", "The values leave out spin–orbit coupling.", "The remaining notes are on the crystal's structure and ground state.", "In a wide-gap oxide of Ti, V, Nb, Ta, Mo or W, the gap in r²SCAN is typically 0 to 15% below the measured edge of absorption, by our tests."], "values": {"static_permittivity": 87.3, "electronic_permittivity": 5.1, "ionic_permittivity": 82.2, "refractive_index": 2.26, "principal_refractive_indices": [2.174, 2.283, 2.316], "birefringence": 0.142, "reflectance_below_the_gap": 0.149, "electronic_polarisability_Å3_per_formula_unit": 14.9, "static_permittivity_tensor": [[86.6, 0, 0], [0, 152, 0], [0, 0, 22.9]], "electronic_permittivity_tensor": [[5.36, 0, 0], [0, 5.21, 0], [0, 0, 4.72]], "born_charges_e": [{"site": "Zn", "mean": 2.36, "tensor": [[2.49, 0, 0], [0, 2.38, 0], [0, 0, 2.21]]}, {"site": "Ta", "mean": 7.7, "tensor": [[8.36, 0, 0], [0, 7.89, -1.02], [0, 1.05, 6.85]]}, {"site": "O1", "mean": -2.85, "tensor": [[-1.3, 0, 0], [0, -4.93, 0], [0, 0, -2.31]]}, {"site": "O2", "mean": -3.06, "tensor": [[-1.49, 0, 0], [0, -6.32, 0], [0, 0, -1.37]]}, {"site": "O3", "mean": -2.96, "tensor": [[-4.1, -0.28, 2.03], [-0.07, -1.73, -0.5], [1.9, -0.24, -3.06]]}], "infrared_active_frequencies_cm-1": [81, 131, 145, 167, 181, 220, 272, 279, 284, 287, 362, 432, 457, 482, 502, 503, 548, 627, 639, 935], "permittivity_that_each_adds": [40.5, 11.9, 12.8, 2.13, 5.8, 0.01, 0.28, 1.79, 0.54, 1.92, 1.28, 0.38, 0.44, 0.02, 0.1, 0.27, 1.11, 0.61, 0.22, 0.03], "other_optical_frequencies_cm-1": [83, 228, 288, 632], "highest_polar_longitudinal_frequency_cm-1": 953}, "measured": ["Measured on ZnTa2O6 (Pbcn): static permittivity 38 (ceramic, at microwave frequency).", "Measured on ZnTa2O6 (Pbcn): static permittivity 38 (ceramic, microwave frequency).", "Measured on ZnTa2O6 (Pbcn): static permittivity 37.6 (ceramic, microwave frequency)."], "structure": {"cell": {"a": 5.625, "b": 7.483, "c": 5.152}, "sites": [["Zn", "2a", 0, 0, 0], ["Ta", "4d", 0, 0.2562, 0.468], ["O", "2a", 0, 0, 0.6196], ["O", "2b", 0, 0.5, 0.352], ["O", "8e", 0.2277, 0.1842, 0.1815]], "relaxed_in": "r²SCAN", "starting_structure": "a calculated one from the Alexandria database"}, "ground_state": {"method": "r²SCAN", "program": "dft", "energy_above_hull_meV_per_atom": 47, "magnetic_order": "none"}, "notes_on_the_results": {"notes": ["Of the 82.2 that the ions add to the mean permittivity, 40.5 comes from the vibration at 81 cm⁻¹ (kinetic energy 54% Ta, 34% O and 12% Zn), 12.8 from that at 145 cm⁻¹ (47% O, 28% Ta and 25% Zn) and 11.9 from that at 131 cm⁻¹ (59% Zn and 41% O). The polar vibrations' mean frequency, weighted by what each adds and taken over inverse squares, is 103 cm⁻¹.", "The lowest optical vibration's kinetic energy is 54% Ta, 34% O and 12% Zn, and the highest one's 100% O.", "The remaining notes are on the crystal's structure and ground state.", "The crystal lies 47 meV per atom above another structure of this formula, a measured one (COD 2002311) in space group Pbcn."]}, "run_times": {"this_property": ["r²SCAN DFPT Γ-point phonons, permittivity and Born charges with their ground state (9 atoms, 75 k-points, further k-points of its own for the field's response): 25 s on 16 vCPUs (Intel Xeon).", "r²SCAN DFPT Γ-point phonons with their ground state (9 atoms, 7×7×7 k-mesh): 43 s on 16 vCPUs (Intel Xeon).", "Together these used 18 vCPU-minutes."]}}